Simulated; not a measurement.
{"formula": "Li3HoSb2", "space_group": "P-3m1", "property": "point defect", "of": {"defect": "Ho on Li's site", "site": ["Li", "1a", 0, 0, 0]}, "method": {"name": "HSE06 supercell at one k-point, with the atoms held where r²SCAN left them after a search in PBEsol, and corrected for its size, with the 4f electrons of Ho held in the core, as many as Ho³⁺ has", "program": "VASP 6.6.1, with our DFT code for the band gap and the permittivities, and pydefect 0.10.1 for the correction", "known_error": "This sort of defect wasn't checked systematically, but donors' levels deeper than 0.1 eV were 0.3 eV from measured ones on average, and anion vacancies' 0.5 eV; any level at which the 4f shell of Ho gains or loses an electron is missing, and so is any charge that needs one; those tests had no host whose gap r²SCAN closes."}, "notes": ["Charges from +2 to 0 were calculated, in a supercell of 54 atoms whose images lie 10.6 Å apart. There, at one mean-value k-point, away from Γ, VASP relaxed eleven defect structures with PBEsol, and then, with r²SCAN, the best at each charge that the defect held. A relaxation stops, often at its first step in the second functional, once it is predicted to gain under 4 meV more in the first or 8 meV in the second, and that gain is counted. One that runs out of steps may have up to 50 meV left. The size correction (after Kumagai and Oba) uses a static permittivity of 24 to 27 by axis, from our DFT code's perturbation theory with r²SCAN. That functional gives this crystal next to no gap, so the permittivity is a rough one, from a coarse k-mesh that avoids the points of high symmetry. Of two sites it is on the one that is lowest at a charge of +2, by 0.72 eV in PBEsol. Its other charges were started only there, and on another site its levels may differ.", "Only the nearest neighbours are listed, so longer bonds may be left out.", "The remaining notes are on the crystal's structure and ground state.", "Ho is calculated as trivalent, with its 4f electrons held in the core, so their moment and levels are left out. Its PAW file is pslibrary's, regenerated with an added f projector that was set by agreement with VASP.", "The ground state's values with spin–orbit coupling are our DFT code's without it, plus the changes that VASP finds in r²SCAN, since our DFT code can't add it with our PAW files that hold 4f electrons in the core."], "caution": "Some of these results are doubtful; see the notes after them.", "values": {"host_band_gap_eV": 0.14, "further_charges_may_be_stable": true}, "structure": {"cell": {"a": 4.519, "c": 7.15}, "sites": [["Li", "1a", 0, 0, 0], ["Li", "2d", "1/3", "2/3", 0.1478], ["Ho", "1b", 0, 0, 0.5], ["Sb", "2d", "1/3", "2/3", 0.7469]], "relaxed_in": "r²SCAN", "starting_structure": "a calculated one from the Materials Project"}, "ground_state": {"method": "r²SCAN", "program": "our DFT code", "energy_above_hull_meV_per_atom": 0, "magnetic_order_without_4f_moments": "none"}, "notes_on_the_results": {"notes": ["VASP then ran HSE06 on two of the defect's structures and on the perfect cell, with the atoms held. Those are the states that were stable in r²SCAN or might become so, and the hybrid hasn't tested any other charge. The valence-band top is the perfect cell's highest level, moved by r²SCAN's step from its k-point to the true top, and the gap of 0.1 eV is HSE06's by our DFT code. Spin–orbit coupling is left out, and may narrow that gap by up to a few tenths of an eV. The 4f electrons of Ho are held in the core, so any band edge, level or trapping that they would bring is left out.", "A carrier that is widely spread in r²SCAN isn't shown to be localised in the hybrid. In so small a cell its exchange with itself and the size correction then make its level too deep, so that isn't settled.", "As the Fermi level rises through the gap, the defect's charge goes from +2 to +1, then 0. (+2/+1) isn't settled, and came out 0.04 eV above the valence-band top and 0.10 eV below the conduction-band bottom. (+1/0) isn't settled: at a charge of 0, a further electron may well be held like the one before it, but this method can't show by how much. It isn't known whether the defect can turn negative.", "Counting from the valence-band top, the study from r²SCAN's energies, in the same gap, has (+2/+1) shallow, about 0.028 eV from the conduction-band bottom by a hydrogen-like model; (+1/0) shallow, under 0.01 eV from the conduction-band bottom by a hydrogen-like model.", "At a charge of +2, it has 6 Li at 2.98 Å, 6 Sb at 3.15 Å and 2 Ho at 3.67 Å, where Li had 6 Li at 2.81 Å, 6 Sb at 3.18 Å and 2 Ho at 3.57 Å. At a charge of +1, with one unpaired electron and 41% of the atoms' spin on three Ho, it has 6 Li at 2.98 Å, 6 Sb at 3.14 Å and 2 Ho at 3.63 Å, where Li had 6 Li at 2.81 Å, 6 Sb at 3.18 Å and 2 Ho at 3.57 Å.", "That near the valence-band top, and at so high a charge, (+2/+1) may not lie in the gap at all, given the error of the correction for the cell's size.", "In r²SCAN the crystal's bands meet or nearly do, so its step to the valence-band top is rough.", "The remaining notes are on the crystal's structure and ground state.", "The ground state's bands, in r²SCAN, touch or overlap only slightly, and that functional can close a real gap."]}, "run_times": {"this_property": ["Our DFT code, r²SCAN single point, 2 runs (6 atoms): 8 s (100 k-points) and 14 s (384 k-points) on 4 vCPUs (Intel Xeon).", "Our DFT code, HSE06 single point with band energies (6 atoms, 144 k-points, bands at 3 k-points): 39 s on 16 vCPUs (Intel Xeon).", "Our DFT code, r²SCAN single point with band energies (6 atoms, 196 k-points, bands at 4 k-points): 10 s on 4 vCPUs (Intel Xeon).", "Our DFT code, r²SCAN DFPT permittivity and Born charges with their ground state (6 atoms, 75 k-points): 3.1 min on 4 vCPUs (Intel Xeon).", "Our DFT code, r²SCAN DFPT Γ-point phonons with their ground state (6 atoms, 75 k-points): 7.6 min on 4 vCPUs (Intel Xeon).", "pydefect, finite-size charge corrections, 10 runs: 2 to 3 s each on 4 vCPUs, summing to 21 s.", "Its runs, timed or not, include those on the perfect crystal, and the semilocal search for the defect's structures."]}}